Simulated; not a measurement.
{"formula": "Zn28In", "space_group": "I-43m", "property": "Bader charges", "method": {"name": "r²SCAN, with Bader's analysis of the density", "program": "our DFT code", "known_error": "In our tests on over 100 crystals, our DFT code's and VASP's mean charges of an element differed by 0.01 e in the median, and by about 0.3 e at most, in perchlorates, where our DFT code's match a calculation with all the electrons."}, "notes": ["Sites are numbered by element in the order of the structure's list, and are given only where an element's atoms differ by 0.05 e or more.", "A Bader charge is not an oxidation state: in a salt it's usually smaller, and in an alloy it also counts how the atoms share the space.", "Our own script averages the atoms' charges, and gives any maximum of the density on a bond between two like atoms of a non-metal or metalloid to those atoms.", "Electrons between the atoms, as in an electride, count as an atom's unless the density has a maximum there."], "values": {"mean_charges_e": {"Zn": -0.01, "In": 0.24}, "charges_of_unlike_sites_e": {"Zn1": 0.14, "Zn2": -0.09, "Zn3": 0.03}, "mean_basin_volumes_Å3": {"Zn": 14.7, "In": 20.0}}, "structure": {"cell": {"a": 9.523}, "sites": [["Zn", "8c", 0.1823, 0.1823, 0.1823], ["Zn", "24g", 0.097, 0.097, 0.7114], ["Zn", "24g", 0.1337, 0.1337, 0.4475], ["In", "2a", 0, 0, 0]], "relaxed_in": "r²SCAN", "starting_structure": "a calculated one from the Open Quantum Materials Database"}, "ground_state": {"method": "r²SCAN", "program": "our DFT code", "energy_above_hull_meV_per_atom": 68, "magnetic_order": "none"}, "run_times": {"this_property": ["Our DFT code, r²SCAN single point with Bader charges (29 atoms, 6×6×6 k-mesh): 49 s on 16 vCPUs (Intel Xeon)."]}}